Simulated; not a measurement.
{"formula": "AuGe13Si17P", "space_group": "Pm", "property": "relaxed structure and formation energy", "method": {"name": "r²SCAN", "program": "dft", "known_error": "On alloys and other crystals with few anions or none in our tests, it missed measured formation enthalpies by 0.05 eV per atom and volumes by 1.5% on average. Its competing phases and elements may have used any of our builds. Put on one zero, their energies agreed within 0.13 meV per atom in nine of ten, but about one magnetic run in fifty ended in another state."}, "notes": ["A learned potential took the relaxation's first steps, and DFT finished it. No distortion of lower symmetry was looked for, except any that an order of spins or orbitals brings, so the crystal may be unstable against one.", "The values with spin–orbit coupling rest on a further run, with no atom moved. All the others leave it out.", "The hull is built from a list of measured and predicted phases of these elements, in the same method. Most of those were relaxed by a learned potential and then loosely by DFT, which in a few left the potential's cell as it was.", "In our tests the cohesive energies of 22 transition metals missed by 0.4 eV per atom on average, and a compound carries its elements' errors in proportion.", "The states at the Fermi level are averaged over about 0.1 eV.", "A label such as Ge1 counts that element's sites, in the structure's order.", "Our list of phases has no other structure of this formula, so none was compared."], "values": {"formation_energy_eV_per_atom": 0.022, "energy_above_hull_meV_per_atom": 44, "cohesive_energy_eV_per_atom": 4.25, "band_gap_eV": 0.0, "states_at_fermi_level_per_eV_per_atom": 0.08, "unenhanced_sommerfeld_coefficient_mJ_per_K2_per_mol_of_atoms": 0.18, "density_g_per_cm3": 4.05, "volume_Å3_per_atom": 21.13, "magnetic_order": "none", "formation_energy_with_spin_orbit_eV_per_atom": 0.019, "band_gap_with_spin_orbit_eV": 0.0, "states_at_fermi_level_with_spin_orbit_per_eV_per_atom": 0.08, "dimensions_of_bonding": 3, "is_polar": true, "nearest_neighbours_Å": {"Si–P": 2.26, "Si–Si": 2.35, "Ge–Si": 2.39, "Au–Si": 2.4}, "neighbours": {"Au": "3 Si (2 at 2.40 and 1 at 2.44 Å) and 1 P at 2.46 Å [AuSi₃P tetrahedron, angles 100 to 117°]", "Ge1, Ge11 and Ge12": "2 Si at 2.39 to 2.41 Å and 2 Ge at 2.43 to 2.45 Å", "Ge2, Ge3, Ge5 and Ge13": "1 Si at 2.39 to 2.40 Å and 3 Ge at 2.43 to 2.45 Å", "Ge4, Ge6, Ge7 and Ge9": "3 Si at 2.39 to 2.41 Å and 1 Ge at 2.45 Å", "Ge8": "4 Si (2 at 2.39, 1 at 2.40 and 1 at 2.43 Å) [tetrahedron, angles 103 to 113°]", "Ge10": "2 Si at 2.42 and 2.43 Å and 2 P at 2.43 Å [GeSi₂P₂ tetrahedron, angles 107 to 114°]", "Si1, Si2, Si3, Si7, Si8, Si14 and Si16": "3 Si at 2.35 to 2.37 Å and 1 Ge at 2.40 to 2.43 Å", "Si4": "1 P at 2.26 Å, 2 Si at 2.37 Å and 1 Ge at 2.40 Å", "Si5": "1 Si at 2.35 Å, 2 Ge at 2.39 Å and 1 Au at 2.44 Å", "Si6, Si9, Si10 and Si13": "1 Si at 2.35 Å and 3 Ge at 2.39 to 2.40 Å", "Si11 and Si17": "2 Si at 2.35 to 2.37 Å and 2 Ge at 2.40 to 2.43 Å", "Si12": "2 Ge at 2.40 and 2.42 Å and 2 Au at 2.40 Å", "Si15": "4 Si (1 at 2.36 and 3 at 2.37 Å) [tetrahedron]", "P": "1 Si at 2.26 Å, 2 Ge at 2.43 Å and 1 Au at 2.46 Å [PSiGe₂Au tetrahedron]"}, "shortest_distances_of_other_pairs_Å": {"Au–Ge": 3.67, "Au–Au": 3.9}, "lowest_mixture_of_other_formulas": [{"formula": "Si", "share_of_atoms": 0.5}, {"formula": "Ge", "share_of_atoms": 0.406}, {"formula": "AuSiP", "space_group": "R3m", "share_of_atoms": 0.094, "formation_energy_eV_per_atom": -0.239, "structure_is_from": "the Materials Project"}], "energy_above_that_mixture_meV_per_atom": 44}, "structure": {"cell": {"a": 5.531, "b": 3.896, "c": 31.379, "beta": 90.97}, "sites": [["Au", "1a", -0.0058, 0, -0.0015], ["Ge", "1a", 0.0336, 0, 0.7513], ["Ge", "1a", -0.0038, 0, 0.2532], ["Ge", "1a", 0.021, 0, 0.5038], ["Ge", "1a", 0.2395, 0, 0.1887], ["Ge", "1a", 0.2884, 0, 0.8157], ["Ge", "1a", 0.2629, 0, 0.4391], ["Ge", "1a", 0.2866, 0, 0.6881], ["Ge", "1b", 0.4698, 0.5, 0.0654], ["Ge", "1b", 0.4917, 0.5, 0.317], ["Ge", "1b", 0.5374, 0.5, 0.9394], ["Ge", "1b", 0.5509, 0.5, 0.8149], ["Ge", "1b", 0.7583, 0.5, 0.5036], ["Ge", "1b", 0.7349, 0.5, 0.2524], ["Si", "1a", -0.0233, 0, 0.1267], ["Si", "1a", -0.0018, 0, 0.3776], ["Si", "1a", 0.0236, 0, 0.6264], ["Si", "1a", 0.0449, 0, 0.8782], ["Si", "1a", 0.2188, 0, 0.066], ["Si", "1a", 0.2409, 0, 0.3169], ["Si", "1a", 0.2742, 0, 0.5665], ["Si", "1b", 0.5176, 0.5, 0.5668], ["Si", "1b", 0.4903, 0.5, 0.1886], ["Si", "1b", 0.5142, 0.5, 0.4397], ["Si", "1b", 0.5388, 0.5, 0.6888], ["Si", "1b", 0.7479, 0.5, 0.0076], ["Si", "1b", 0.7834, 0.5, 0.751], ["Si", "1b", 0.7339, 0.5, 0.128], ["Si", "1b", 0.7796, 0.5, 0.6272], ["Si", "1b", 0.7564, 0.5, 0.3787], ["Si", "1b", 0.8017, 0.5, 0.8785], ["P", "1a", 0.2747, 0, 0.9385]], "relaxed_in": "r²SCAN", "before_relaxation": {"source": "a calculated one from the Open Quantum Materials Database", "space_group": "Pm", "cell": {"a": 5.572, "b": 3.924, "c": 31.612, "beta": 90.78}, "sites": [["Au", "1a", 0, 0, 0], ["Ge", "1a", 0.0101, 0, 0.7512], ["Ge", "1a", 0.0169, 0, 0.2532], ["Ge", "1a", 0.0179, 0, 0.5038], ["Ge", "1a", 0.2647, 0, 0.1886], ["Ge", "1a", 0.2645, 0, 0.8158], ["Ge", "1a", 0.266, 0, 0.439], ["Ge", "1a", 0.2677, 0, 0.6879], ["Ge", "1b", 0.4887, 0.5, 0.0663], ["Ge", "1b", 0.505, 0.5, 0.317], ["Ge", "1b", 0.5244, 0.5, 0.9396], ["Ge", "1b", 0.5291, 0.5, 0.815], ["Ge", "1b", 0.7529, 0.5, 0.5039], ["Ge", "1b", 0.7537, 0.5, 0.2523], ["Si", "1a", 0.0012, 0, 0.1269], ["Si", "1a", 0.0058, 0, 0.3773], ["Si", "1a", 0.0077, 0, 0.6261], ["Si", "1a", 0.0252, 0, 0.8786], ["Si", "1a", 0.2383, 0, 0.0662], ["Si", "1a", 0.2539, 0, 0.3172], ["Si", "1a", 0.2645, 0, 0.5669], ["Si", "1b", 0.5067, 0.5, 0.567], ["Si", "1b", 0.5154, 0.5, 0.1881], ["Si", "1b", 0.5178, 0.5, 0.4393], ["Si", "1b", 0.5204, 0.5, 0.6885], ["Si", "1b", 0.7511, 0.5, 0.0068], ["Si", "1b", 0.7598, 0.5, 0.7508], ["Si", "1b", 0.7609, 0.5, 0.128], ["Si", "1b", 0.7649, 0.5, 0.6273], ["Si", "1b", 0.7655, 0.5, 0.3789], ["Si", "1b", 0.7838, 0.5, 0.8783], ["P", "1a", 0.2624, 0, 0.938]]}}, "notes_on_the_results": {"notes": ["The formation energy is relative to fcc Au, diamond Ge, diamond Si and black P (measured enthalpies usually start from red P or else from white P, which lies higher).", "No moments survive from a start with parallel spins."]}, "run_times": {"relaxation_and_ground_state": ["The learned potential PET-MAD, first guess at the structure, which DFT may not use (32 atoms): 27 s on 4 vCPUs (AMD EPYC).", "r²SCAN single point, 4 runs (32 atoms): from 18 s (56 k-points, light settings) to 53 s (140 k-points) on 16 vCPUs (AMD EPYC), summing to 2.3 min.", "r²SCAN relaxation (32 atoms, 60 k-points, 7 steps): 57 s on 16 vCPUs (AMD EPYC).", "r²SCAN single point with band energies (32 atoms, 60 k-points, bands at 129 k-points): 98 s on 16 vCPUs (AMD EPYC).", "r²SCAN single point with density of states (32 atoms, 36 k-points, 288-point k-mesh for the density of states): 62 s on 16 vCPUs (AMD EPYC).", "r²SCAN+SOC single point with density of states (32 atoms, 36 k-points, 288-point k-mesh for the density of states): 2.8 min on 16 vCPUs (AMD EPYC).", "Together these used 2.4 vCPU-hours."]}}